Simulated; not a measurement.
{"formula": "Mn2AsO6", "space_group": "P321", "property": "Bader charges", "method": {"name": "r²SCAN+U (U = 1.7 eV on Mn), with Bader's analysis of the density", "program": "our DFT code", "known_error": "In our tests on over 100 crystals, our DFT code's and VASP's mean charges of an element differed by 0.01 e in the median, and by about 0.3 e at most, in perchlorates, where our DFT code's match a calculation with all the electrons."}, "notes": ["Sites are numbered by element in the order of the structure's list, and are given only where an element's atoms differ by 0.05 e or more.", "A Bader charge is not an oxidation state: in a salt it's usually smaller, and in an alloy it also counts how the atoms share the space.", "Our own script averages the atoms' charges, and gives any maximum of the density on a bond between two like atoms of a non-metal or metalloid to those atoms.", "Electrons between the atoms, as in an electride, count as an atom's unless the density has a maximum there.", "The remaining notes are on the crystal's structure and ground state.", "r²SCAN+U can choose the wrong magnetic order, or give one to a crystal that really has none."], "caution": "The crystal's structure or ground state is in some doubt; see the notes after the results.", "values": {"mean_charges_e": {"Mn": 1.98, "As": 2.9, "O": -1.14}, "charges_of_unlike_sites_e": {"Mn1": 1.93, "Mn2": 2.02}, "mean_basin_volumes_Å3": {"Mn": 7.3, "As": 5.7, "O": 11.1}}, "structure": {"cell": {"a": 8.222, "c": 4.443}, "sites": [["Mn", "3e", 0.3555, 0, 0], ["Mn", "3f", 0.687, 0, 0.5], ["As", "1a", 0, 0, 0], ["As", "2d", "1/3", "2/3", 0.486], ["O", "6g", 0.098, 0.2147, 0.2261], ["O", "6g", 0.1187, 0.5799, 0.2582], ["O", "6g", 0.2255, 0.7718, 0.7078]], "relaxed_in": "r²SCAN+U (U = 1.7 eV on Mn)", "starting_structure": "a calculated one from the Alexandria database"}, "ground_state": {"method": "r²SCAN+U", "program": "our DFT code", "energy_above_hull_meV_per_atom": 16, "magnetic_order": "ferromagnetic", "kind_of_order_is_decided_in_this_method": false}, "notes_on_the_results": {"notes": ["The remaining notes are on the crystal's structure and ground state.", "The magnetic order is undecided, since the lowest states are too close to rank with confidence.", "The crystal comes out as a metal with its U, which suits insulators: a U favours moments, and an order of charges or orbitals that would open a gap can be missed."]}, "run_times": {"this_property": ["Our DFT code, r²SCAN+U single point with Bader charges (27 atoms, 360 k-points, spin-polarised): 1.9 min on 16 vCPUs (AMD EPYC)."]}}